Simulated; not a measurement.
{"step": "CH2CHC* → CHCHC* + H*", "face": "PtSi(011)", "about": "Part of a network of reactions for the thermal atomic layer deposition of PtSi on itself. The slab was cut from the crystal at rev-vdW-DF2's lattice (a = 5.657, b = 3.626, c = 5.967 Å), and is 8.2 Å thick, with its lowest 50% of atoms held and Si outermost. In rev-vdW-DF2 it had the lowest surface energy of 37 endings of 9 low-index faces that aren't polar, each in its smallest cell, at chemical potentials midway between those of the film's equilibria with its two neighbouring solids. In rev-vdW-DF2's tests of this slab with Cl, CO and an adatom, a finer k-mesh than the energies' moved an energy of adsorption by up to 0.02 eV (1.4%), and more held layers by 0.11 eV (9.7%), where the percentages are of those energies' mean size.", "method": "Plane-wave PAW DFT in our DFT code. rev-vdW-DF2 made the structures and vibrations, from starts that learned potentials proposed, and r²SCAN+rVV10, optB88-vdW and RPBE are single points on those structures. optB88-vdW is close kin to rev-vdW-DF2, so their agreement shows little, and RPBE has no dispersion, so it binds large fragments too weakly. A star marks what is adsorbed. Each fragment is alone in its cell on a clean face, where a film that grows is crowded and rough. Energies are electronic, with no zero-point energy unless they say so. The slab is Pt48Si48, with its lowest 48 atoms held, in a cell of 1.58 nm² by 25 Å, with a dipole correction. Its k-mesh is 2×2 shifted for structures and 2×2 shifted for energies, which are extrapolated from a Gaussian smearing of 0.2 eV. Each energy had a search for lower electronic states. rev-vdW-DF2's also tested for a magnet, and the other methods have spin only where it found one. Wavenumbers are with the slab held still, so by the reduced mass the stretch of a bond to one of its atoms is too low, by up to about half where that atom is much the lighter. Reactants and products are each at their lowest found, and apart, from runs that aren't among those timed here. Atoms count as bonded within 1.22 times the sum of their covalent radii plus 0.1 Å, and hollows of different stacking aren't told apart.", "search": "The learned potential PET-MAD began 18 scans and 40 guesses with the bonds half made, and refined the lowest, which it also tried at 24 other places. Another learned potential climbed from 32 copies of the lowest tops. DFT tried 3 of the lowest paths, and a lower one may exist. Moves between sites and conformers are taken to be faster than the step. One calculator jumped between all these structures, which is the likely cause of any warning on its trajectory's energy.", "known_errors": ["Against 15 barriers of small molecules on Ru, Rh, Ir and NiAl, derived from measurements (three are those of functionals that match molecular beams, one of them RPBE), the mean absolute error was 0.41 eV (46% of the mean size) in rev-vdW-DF2, 0.50 (55%) in r²SCAN+rVV10, 0.35 (39%) in optB88-vdW and 0.16 (18%) in RPBE. On average rev-vdW-DF2 put the 7 from the gas 0.56 eV (77%) too low, the 5 splittings on the surface 0.29 eV (31%) too low and the 3 recombinations 0.28 eV (22%) too high. In rev-vdW-DF2, 29 differences between them of over 0.2 eV (0.87 on average) were 58% off, and 86% had the right sign. So rev-vdW-DF2 missed our pass mark (0.2 eV and 25%, with differences under 50% off and 85% right in sign). RPBE met it. Trends between faces are barely tested. No measured case had a halogen, a precursor or a large ligand, or was on Mo or a silicide.", "A random 162 steps were searched again on PET-MAD alone, about three times as hard and from another seed. In rev-vdW-DF2 its top was over 0.1 eV lower (about 14% of a typical barrier) in 24, and that much higher in 11. Only 10 of the lower ones were converged saddles that lead to the products, and those were at most 0.5 eV lower.", "As a test of the program alone, VASP made r²SCAN+rVV10 single points on the same structures for 1099 steps of smaller fragments without spin. Its barriers differed from our DFT code's by a mean 0.004 eV (0.6% of their mean size), and by at most 0.03."], "outcome": "The top is a saddle that was converged on DFT's forces, with a negative curvature along its mode. DFT relaxations from its two sides gave the structures before and after it. Those could stop at 0.05 eV/Å, so either may be a shelf and no true minimum.", "top_above_the_reactants_eV": {"rev-vdW-DF2": 1.49, "r²SCAN+rVV10": 1.56, "optB88-vdW": 1.53, "RPBE": 1.57, "range": "0.08 eV, 5% of their mean size (0.07 eV without RPBE)"}, "reaction_energy_eV": {"rev-vdW-DF2": 0.47, "r²SCAN+rVV10": 0.53, "optB88-vdW": 0.45, "RPBE": 0.59, "range": "0.14 eV, 27% of their mean size (0.08 eV without RPBE)", "signs": "agree"}, "rates": {"about": "By transition-state theory, at kT/h over the highest in free energy of the top and the two sides, with no tunnelling, diffusion or count of equivalent paths. Where two fragments meet, a constant is per site, and is to be multiplied by both coverages. The adsorbate's atoms vibrate harmonically on a rigid slab, with imaginary modes and those under 50 cm⁻¹ raised to that, which understates the entropy of what is loosely bound.", "°C": [200, 300, 400], "forward": {"rev-vdW-DF2_zero_point_change_to_the_top_eV": -0.18, "rev-vdW-DF2_prefactor_over_the_top_at_300_°C_per_s": "4.9e+12", "log10_rate_constant_per_s": {"rev-vdW-DF2": [-1.3, 1.2, 2.9], "r²SCAN+rVV10": [-2.1, 0.5, 2.4], "optB88-vdW": [-1.8, 0.8, 2.6], "RPBE": [-2.2, 0.4, 2.3], "range": [0.9, 0.8, 0.6], "range_without_RPBE": [0.8, 0.7, 0.5]}}, "backward": {"rev-vdW-DF2_zero_point_change_to_the_top_eV": -0.08, "rev-vdW-DF2_prefactor_over_the_top_at_300_°C_per_s": "7.6e+12", "log10_rate_constant_per_s": {"rev-vdW-DF2": [2.8, 4.6, 5.9], "r²SCAN+rVV10": [2.7, 4.5, 5.8], "optB88-vdW": [2.1, 4.1, 5.4], "RPBE": [3.2, 4.9, 6.1], "range": [1.1, 0.8, 0.7], "range_without_RPBE": [0.7, 0.5, 0.5]}}}, "in_rev-vdW-DF2": {"apart": {"CH2CHC*": "C to 1 Pt and 1 Si; C to 1 Si", "CHCHC*": "C to 2 Pt and 1 Si; C to 1 Si", "H*": "H to 1 Si"}, "along_the_path": {"before": {"eV_against_the_top_on_the_structures_mesh": -1.49, "parting_C4–H6_Å": 1.1, "bonded": "C to 1 Pt and 1 Si; C to 1 Si"}, "top": {"eV_against_the_top_on_the_structures_mesh": 0.0, "parting_C4–H6_Å": 1.68, "bonded": "C to 1 Pt and 1 Si; C to 1 Si; H to 1 Pt"}, "after": {"eV_against_the_top_on_the_structures_mesh": -0.15, "parting_C4–H6_Å": 2.58, "bonded": "C to 1 Pt and 1 Si; C to 1 Si; H to 1 Pt"}}, "at_the_top": {"bonds_to_the_slab_Å": {"C1–Si(s)": [1.81], "C1–Pt(s)": [2.21], "C4–Si(s)": [1.85], "H6–Pt(s)": [1.77]}, "own_bonds_Å": {"C1–C2": 1.39, "C2–H3": 1.1, "C2–C4": 1.41, "C4–H5": 1.09}, "bader_charge_e": -1.55, "bader_charges_e": {"C1": -0.92, "C2": -0.0, "H3": 0.06, "C4": -0.78, "H5": 0.06, "H6": 0.04}, "work_function_eV": {"clean": 5.07, "with_it": 4.86}, "d_band_centre_of_the_bonded_atoms_when_clean_eV": -3.4, "largest_move_of_a_slab_atom_Å": 0.12, "wavenumbers_cm-1": "717i 169 250 311 381 515 561 672 718 822 890 1032 1093 1156 1252 1391 2981 3074", "structure_Å": "C1 0.00 0.00 1.08; C2 0.41 -0.97 1.99; H3 0.81 -0.62 2.95; C4 0.54 -2.34 1.68; H5 0.88 -3.06 2.42; H6 1.76 -2.05 0.54; Pt(s) -0.74 -0.59 -0.91; Si(s) 1.22 0.77 -0.02; Si(s) -0.05 -2.74 -0.03; Pt(s) 1.99 -1.50 -1.12"}}, "run_times": ["a search for a fragment's poses with the learned potential PET-MAD (102 atoms): 632 s on 16 vCPUs (AMD EPYC).", "a search for a step's saddles with the learned potential PET-MAD (102 atoms): 955 s on 16 vCPUs (AMD EPYC).", "rev-vdW-DF2 search for a saddle and its ends in our DFT code, with the learned potential PET-MAD choosing the steps, 2 runs (102 atoms): 534 to 703 s each on 16 vCPUs (AMD EPYC).", "rev-vdW-DF2 relaxation of a slab in our DFT code (96 atoms): 43 s on 16 vCPUs (AMD EPYC).", "rev-vdW-DF2 single point on a slab in our DFT code, with a search for lower electronic states, 3 runs (96 to 102 atoms): 25 to 350 s each on 16 vCPUs (AMD EPYC, Intel Xeon).", "r²SCAN+rVV10 single point on a slab in our DFT code, with a search for lower electronic states, 2 runs (96 to 102 atoms): 137 to 186 s each on 16 vCPUs (AMD EPYC).", "optB88-vdW single point on a slab in our DFT code, with a search for lower electronic states, 2 runs (96 to 102 atoms): 42 s each on 16 vCPUs (AMD EPYC).", "RPBE single point on a slab in our DFT code, with a search for lower electronic states, 2 runs (96 to 102 atoms): 25 to 33 s each on 16 vCPUs (AMD EPYC).", "searches for saddles and their ends with a learned potential, and not DFT (102 atoms): 21 s on one shared H100.", "rev-vdW-DF2 force constants of an adsorbate by finite differences in our DFT code (102 atoms): 752 s on 16 vCPUs (AMD EPYC)."]}